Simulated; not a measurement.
{"formula": "InF3", "space_group": "R-3c", "property": "elastic stiffness", "method": {"name": "r²SCAN, from the stresses under strains of about 1% with the atoms relaxed, at 0 K", "program": "dft", "known_error": "In our tests of r²SCAN on semiconductors and insulators without moments, the bulk modulus was typically 6% from the measured one (167 crystals), and the shear modulus 4%, mostly too high (57)."}, "notes": ["The constants are the independent ones, in Voigt's notation, with x along a and y in the plane of a and b.", "The first three moduli are a polycrystal's, as Hill's means of Reuss's and Voigt's bounds, and they give the sound speeds and the Debye temperature. The hydrostatic bulk modulus is a single crystal's, in the limit of zero pressure. The minimum conductivity is Cahill's estimate of what vibrations alone would carry in the same solid fully disordered, at high temperature, and isn't the crystal's.", "An elastically stable crystal can still have unstable vibrations.", "The remaining notes are on the crystal's structure and ground state.", "The gap of a halide in r²SCAN is typically 25 to 35% too narrow, by our tests."], "caution": "Some of these results are doubtful; see the notes after them.", "structure": {"cell": {"a": 5.294, "c": 14.604}, "sites": [["In", "6b", 0, 0, 0], ["F", "18e", 0.3667, 0, 0.25]], "relaxed_in": "r²SCAN", "starting_structure": "a measured one from the Crystallography Open Database"}, "values": {"bulk_modulus_GPa": 20.5, "shear_modulus_GPa": 22.5, "young_modulus_GPa": 49.3, "poisson_ratio": 0.1, "elastically_stable": true, "elastic_constants_GPa": {"C11": 41.2, "C12": -8.5, "C13": 23.1, "C33": 72.4, "C44": 41.5, "C14": -19.5}, "density_g_per_cm3": 4.83, "hydrostatic_bulk_modulus_GPa": 15.3, "bulk_modulus_bounds_GPa": [15.3, 25.6], "shear_modulus_bounds_GPa": [15.5, 29.4], "universal_anisotropy_index": 5.1, "bulk_over_shear_modulus": 0.91, "young_moduli_along_x_y_z_GPa": [22.8, 22.8, 39.8], "linear_compressibilities_along_x_y_z_per_TPa": [37.9, 37.9, -10.4], "longitudinal_sound_speed_km_per_s": 3.23, "transverse_sound_speed_km_per_s": 2.16, "mean_sound_speed_km_per_s": 2.36, "debye_temperature_K": 286, "minimum_lattice_thermal_conductivity_W_per_m_K": 0.7}, "measured": ["Measured: density 4.39 g/cm³ (hexagonal, 298 K)."], "ground_state": {"method": "r²SCAN", "program": "dft", "energy_above_hull_meV_per_atom": 0, "magnetic_order": "none"}, "notes_on_the_results": {"notes": ["The crystal is so anisotropic that its polycrystal's moduli are only a rough guide."]}, "run_times": {"this_property": ["r²SCAN relaxation in a fixed cell for the elastic constants, 4 runs (8 atoms, 196 k-points): from 7 s to 8 s (both of those: 3 steps) on 16 vCPUs (AMD EPYC), summing to 29 s.", "r²SCAN relaxation in a fixed cell for the elastic constants (8 atoms, 196 k-points, 1 step): 8 s on 4 vCPUs (AMD EPYC).", "Together these used 8.3 vCPU-minutes."]}}